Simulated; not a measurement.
{"formula": "ZrTi7Ni5", "space_group": "Imm2", "property": "Bader charges", "method": {"name": "r²SCAN, with Bader's analysis of the density", "program": "our DFT code", "known_error": "In our tests on over 100 crystals, our DFT code's and VASP's mean charges of an element differed by 0.01 e in the median, and by about 0.3 e at most, in perchlorates, where our DFT code's match a calculation with all the electrons."}, "notes": ["Sites are numbered by element in the order of the structure's list, and are given only where an element's atoms differ by 0.05 e or more.", "A Bader charge is not an oxidation state: in a salt it's usually smaller, and in an alloy it also counts how the atoms share the space.", "Our own script averages the atoms' charges, and gives any maximum of the density on a bond between two like atoms of a non-metal or metalloid to those atoms.", "Electrons between the atoms, as in an electride, count as an atom's unless the density has a maximum there."], "caution": "The crystal's structure or ground state is in some doubt; see the notes after the results.", "values": {"mean_charges_e": {"Zr": 0.97, "Ti": 0.8, "Ni": -1.32}, "charges_of_unlike_sites_e": {"Ti1": 1.01, "Ti2": 0.62, "Ti3": 0.62, "Ti4": 0.81, "Ti5": 0.87, "Ni1": -1.16, "Ni2": -1.35}, "mean_basin_volumes_Å3": {"Zr": 17.7, "Ti": 12.6, "Ni": 16.8}}, "structure": {"cell": {"a": 4.948, "b": 8.71, "c": 8.83}, "sites": [["Zr", "2a", 0, 0, 0], ["Ti", "2a", 0, 0, 0.3387], ["Ti", "2a", 0, 0, 0.6409], ["Ti", "2b", 0, 0.5, 0.279], ["Ti", "4d", 0, 0.2995, 0.5289], ["Ti", "4d", 0, 0.3481, 0.9944], ["Ni", "2b", 0, 0.5, 0.733], ["Ni", "8e", 0.2486, 0.2543, 0.263]], "relaxed_in": "r²SCAN", "starting_structure": "a calculated one from the Alexandria database"}, "ground_state": {"method": "r²SCAN", "program": "our DFT code", "energy_above_hull_meV_per_atom": 64, "magnetic_order": "ferrimagnetic", "kind_of_order_is_decided_in_this_method": false}, "notes_on_the_results": {"notes": ["The remaining notes are on the crystal's structure and ground state.", "DFT often gives a metal weak moments that the real one lacks, so this one's may not be real."]}, "run_times": {"this_property": ["Our DFT code, r²SCAN single point with Bader charges (13 atoms, 500 k-points, spin-polarised): 1.7 min on 16 vCPUs (AMD EPYC)."]}}